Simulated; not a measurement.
{"formula": "Y5ZrRu6", "space_group": "Immm", "property": "plasma frequency and Fermi velocity", "method": {"name": "r²SCAN", "program": "The DFT code and BoltzTraP2 26.3.1", "known_error": "In our tests on 28 metals, its plasma frequencies missed the measured ones by 13% in the median and were mostly too high, most of all in the magnets Fe and FeSn, at 1.7 and 2.6 times the measured."}, "notes": ["The sums over the Fermi surface are at 300 K, without spin–orbit coupling. The plasma frequency is Drude's, unscreened. All electrons are taken to have one mean free path λ, which isn't calculated. Correlations that make electrons heavier are left out."], "caution": "Some of these results are doubtful; see the notes after them.", "values": {"plasma_frequency_eV": 5.93, "rms_fermi_velocity_1e5_m_per_s": 6.98, "resistivity_times_mean_free_path_1e-16_ohm_m2": 10.2, "lowest_plasma_frequency_eV": 5.59, "highest_plasma_frequency_eV": 6.42, "resistivity_times_mean_free_path_along_best_axis_1e-16_ohm_m2": 8.75, "resistivity_times_mean_free_path_along_worst_axis_1e-16_ohm_m2": 11.3}, "structure": {"cell": {"a": 4.764, "b": 6.743, "c": 14.267}, "sites": [["Y", "2a", 0, 0, 0], ["Y", "4i", 0, 0, 0.333], ["Y", "4j", 0.5, 0, 0.1658], ["Zr", "2d", 0.5, 0, 0.5], ["Ru", "4h", 0, 0.2367, 0.5], ["Ru", "8l", 0, 0.2573, 0.1612]], "relaxed_in": "r²SCAN", "starting_structure": "a calculated one from the Alexandria database"}, "ground_state": {"method": "r²SCAN", "program": "dft", "energy_above_hull_meV_per_atom": 30, "magnetic_order": "none"}, "notes_on_the_results": {"notes": ["The plasma frequency is 6.42 eV along b, 5.75 along a and 5.59 along c, with a root mean square of 5.93. On their own k-mesh, these sums have 0.53 states per eV and atom at the Fermi level.", "The resistivity times λ is 8.75 × 10⁻¹⁶ Ω m² along b, 10.9 along a and 11.3 along c, with a harmonic mean of 10.2.", "A check of the slopes at some points suggests that the interpolation makes the plasma frequency about 4% too low."]}, "run_times": {"this_property": ["r²SCAN single point with band energies, 20 runs (12 atoms, 192 k-points): from 10 s (bands at 65 k-points) to 56 s (bands at 934 k-points) on 16 vCPUs (AMD EPYC), summing to 10 min.", "BoltzTraP2, band interpolation and Boltzmann transport, 5 runs (12 atoms, 9 bands): from 5 s (65 irreducible k-points) to 53 s (2,800 irreducible k-points) on 4 vCPUs (AMD EPYC), summing to 83 s.", "BoltzTraP2, band interpolation and Boltzmann transport (12 atoms, 9 bands, 8,410 irreducible k-points): 3.8 min on 32 vCPUs (Intel Xeon).", "Together these used 4.8 vCPU-hours."]}}